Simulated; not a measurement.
{"step": "CH3N(CH3)CH2C(CH3)(O)O* → CH3N(CH3)CH2C(CH3)O* + O*", "face": "Cu(111)", "about": "Part of a network of reactions for the thermal atomic layer deposition of Cu on itself. The slab was cut from the crystal at rev-vdW-DF2's lattice (a = 3.608 Å), and is 6.2 Å thick, with its lowest 50% of atoms held. In rev-vdW-DF2's tests of this slab with Cl, CO and an adatom, a finer k-mesh than the energies' moved an energy of adsorption by up to 0.02 eV (1.4%), a wider cell (where the site was the same) by 0.03 eV (2.2%), and more held layers by 0.04 eV (3.0%), where the percentages are of those energies' mean size.", "method": "Plane-wave PAW DFT in our DFT code. rev-vdW-DF2 made the structures and vibrations, from starts that learned potentials proposed, and r²SCAN+rVV10, optB88-vdW and RPBE are single points on those structures. optB88-vdW is close kin to rev-vdW-DF2, so their agreement shows little, and RPBE has no dispersion, so it binds large fragments too weakly. A star marks what is adsorbed. Each fragment is alone in its cell on a clean face, where a film that grows is crowded and rough. Energies are electronic, with no zero-point energy unless they say so. The slab is Cu64, with its lowest 32 atoms held, in a cell of 0.90 nm² by 25 Å, with a dipole correction. Its k-mesh is 2×2 shifted for structures and 4×4 shifted for energies, which are extrapolated from a Gaussian smearing of 0.2 eV. Each energy had a search for lower electronic states. rev-vdW-DF2's also tested for a magnet, and the other methods have spin only where it found one. Wavenumbers are with the slab held still, so by the reduced mass the stretch of a bond to one of its atoms is too low, by up to about half where that atom is much the lighter. Reactants and products are each at their lowest found, and apart, from runs that aren't among those timed here. Atoms count as bonded within 1.22 times the sum of their covalent radii plus 0.1 Å, and hollows of different stacking aren't told apart.", "search": "The learned potential PET-MAD began 18 scans and 40 guesses with the bonds half made, and refined the lowest, which it also tried at 24 other places. Another learned potential climbed from 32 copies of the lowest tops. DFT tried 3 of the lowest paths, and a lower one may exist. Moves between sites and conformers are taken to be faster than the step. One calculator jumped between all these structures, which is the likely cause of any warning on its trajectory's energy.", "known_errors": ["Against 15 barriers of small molecules on Ru, Rh, Ir and NiAl, derived from measurements (three are those of functionals that match molecular beams, one of them RPBE), the mean absolute error was 0.41 eV (46% of the mean size) in rev-vdW-DF2, 0.50 (55%) in r²SCAN+rVV10, 0.35 (39%) in optB88-vdW and 0.16 (18%) in RPBE. On average rev-vdW-DF2 put the 7 from the gas 0.56 eV (77%) too low, the 5 splittings on the surface 0.29 eV (31%) too low and the 3 recombinations 0.28 eV (22%) too high. In rev-vdW-DF2, 29 differences between them of over 0.2 eV (0.87 on average) were 58% off, and 86% had the right sign. So rev-vdW-DF2 missed our pass mark (0.2 eV and 25%, with differences under 50% off and 85% right in sign). RPBE met it. Trends between faces are barely tested. No measured case had a halogen, a precursor or a large ligand, or was on Mo or a silicide.", "A random 162 steps were searched again on PET-MAD alone, about three times as hard and from another seed. In rev-vdW-DF2 its top was over 0.1 eV lower (about 14% of a typical barrier) in 24, and that much higher in 11. Only 10 of the lower ones were converged saddles that lead to the products, and those were at most 0.5 eV lower.", "As a test of the program alone, VASP made r²SCAN+rVV10 single points on the same structures for 1099 steps of smaller fragments without spin. Its barriers differed from our DFT code's by a mean 0.004 eV (0.6% of their mean size), and by at most 0.03."], "outcome": "The top is a saddle that was converged on DFT's forces, with a negative curvature along its mode. DFT relaxations from its two sides gave the structures before and after it. Those could stop at 0.05 eV/Å, so either may be a shelf and no true minimum.", "top_above_the_reactants_eV": {"rev-vdW-DF2": 0.31, "r²SCAN+rVV10": 0.35, "optB88-vdW": 0.28, "RPBE": 0.27, "range": "0.08 eV, 26% of their mean size (0.07 eV without RPBE)"}, "reaction_energy_eV": {"rev-vdW-DF2": 0.45, "r²SCAN+rVV10": 0.51, "optB88-vdW": 0.42, "RPBE": 0.16, "range": "0.35 eV, 91% of their mean size (0.09 eV without RPBE)", "signs": "agree"}, "rates": {"about": "By transition-state theory, at kT/h over the highest in free energy of the top and the two sides, with no tunnelling, diffusion or count of equivalent paths. Where two fragments meet, a constant is per site, and is to be multiplied by both coverages. The adsorbate's atoms vibrate harmonically on a rigid slab, with imaginary modes and those under 50 cm⁻¹ raised to that, which understates the entropy of what is loosely bound.", "°C": [200, 300, 400], "forward": {"rev-vdW-DF2_zero_point_change_to_the_top_eV": -0.04, "rev-vdW-DF2_prefactor_over_the_top_at_300_°C_per_s": "8.3e+12", "log10_rate_constant_per_s": {"rev-vdW-DF2": [10.0, 10.6, 11.0], "r²SCAN+rVV10": [9.5, 10.2, 10.6], "optB88-vdW": [10.3, 10.8, 11.2], "RPBE": [10.5, 10.9, 11.3], "range": [1.0, 0.7, 0.7], "range_without_RPBE": [0.8, 0.6, 0.6]}}, "backward": {"rev-vdW-DF2_zero_point_change_to_the_top_eV": 0.03, "rev-vdW-DF2_prefactor_over_the_top_at_300_°C_per_s": "2.2e+11", "log10_rate_constant_per_s": {"rev-vdW-DF2": [12.6, 12.3, 12.2], "r²SCAN+rVV10": [12.8, 12.5, 12.3], "optB88-vdW": [12.6, 12.4, 12.2], "RPBE": [10.0, 10.2, 10.3], "range": [2.8, 2.3, 2.0], "range_without_RPBE": [0.2, 0.2, 0.1]}}}, "in_rev-vdW-DF2": {"apart": {"CH3N(CH3)CH2C(CH3)(O)O*": "O to 1 Cu; O to 2 Cu", "CH3N(CH3)CH2C(CH3)O*": "no bond to the slab", "O*": "O to 3 Cu"}, "along_the_path": {"before": {"eV_against_the_top_on_the_structures_mesh": -0.29, "parting_C13–O19_Å": 1.45, "bonded": "N to 1 Cu; O to 1 Cu; O to 2 Cu"}, "top": {"eV_against_the_top_on_the_structures_mesh": 0.0, "parting_C13–O19_Å": 1.98, "bonded": "N to 1 Cu; O to 1 Cu; O to 3 Cu"}, "after": {"eV_against_the_top_on_the_structures_mesh": -0.09, "parting_C13–O19_Å": 2.64, "bonded": "O to 1 Cu; O to 3 Cu"}}, "at_the_top": {"bonds_to_the_slab_Å": {"N5–Cu(s)": [2.28], "O18–Cu(s)": [2.02], "O19–Cu(s)": [1.92, 1.95, 2.01]}, "own_bonds_Å": {"C1–N5": 1.48, "N5–C6": 1.48, "N5–C10": 1.48, "C10–C13": 1.53, "C13–C14": 1.51, "C13–O18": 1.27}, "bader_charge_e": -1.04, "bader_charges_e": {"C1": 0.28, "N5": -0.92, "C6": 0.29, "C10": 0.29, "C13": 0.93, "C14": 0.03, "O18": -1.16, "O19": -0.97}, "work_function_eV": {"clean": 5.02, "with_it": 3.81}, "d_band_centre_of_the_bonded_atoms_when_clean_eV": -2.44, "largest_move_of_a_slab_atom_Å": 0.21, "wavenumbers_cm-1": "222i 61 75 95 139 173 193 207 221 235 254 289 319 348 363 383 425 451 469 512 593 816 842 874 962 987 1004 1011 1080 1125 1140 1164 1219 1265 1329 1341 1379 1389 1404 1413 1418 1423 1429 1440 1453 1462 2835 2867 2874 2929 2965 2988 2990 3004 3006 3043 3058", "structure_Å": "C1 0.00 0.00 3.07; H2 -0.04 0.06 4.18; H3 1.03 0.22 2.74; H4 -0.28 -1.01 2.75; N5 -0.92 1.00 2.48; C6 -0.48 2.34 2.93; H7 0.55 2.52 2.59; H8 -0.51 2.40 4.04; H9 -1.13 3.11 2.51; C10 -2.30 0.81 2.98; H11 -2.91 1.67 2.67; H12 -2.25 0.83 4.10; C13 -3.02 -0.50 2.61; C14 -4.10 -0.90 3.58; H15 -4.71 -0.04 3.89; H16 -3.63 -1.34 4.48; H17 -4.75 -1.65 3.11; O18 -2.38 -1.42 2.01; O19 -4.25 0.17 1.22; Cu(s) -0.62 0.98 0.21; Cu(s) -1.85 -1.28 0.07; Cu(s) -3.13 1.05 -0.06; Cu(s) -4.49 -1.32 -0.01; Cu(s) -5.74 0.99 0.15"}}, "notes": ["In rev-vdW-DF2, r²SCAN+rVV10, optB88-vdW the top lies below the reactants or the products, so the barrier is only the rise to the higher of those."], "notes_on_the_results": {"doubts": ["The minimum just after the top lies 0.25 eV below the products apart, so the way back from there is that much higher."]}, "run_times": ["a search for a fragment's poses with the learned potential PET-MAD (83 atoms): 525 s on 16 vCPUs (AMD EPYC).", "a search for a step's saddles with the learned potential PET-MAD (83 atoms): 859 s on 16 vCPUs (AMD EPYC).", "rev-vdW-DF2 search for a saddle and its ends in our DFT code, with the learned potential PET-MAD choosing the steps (83 atoms): 1,280 s on 16 vCPUs (Intel Xeon).", "rev-vdW-DF2 relaxation of a slab in our DFT code (64 atoms): 33 s on 16 vCPUs (AMD EPYC).", "rev-vdW-DF2 single point on a slab in our DFT code, with a search for lower electronic states, 3 runs (64 to 83 atoms): 22 to 1,543 s each on 16 vCPUs (AMD EPYC, Intel Xeon).", "r²SCAN+rVV10 single point on a slab in our DFT code, with a search for lower electronic states, 2 runs (64 to 83 atoms): 210 to 1,099 s each on 16 vCPUs (AMD EPYC, Intel Xeon).", "optB88-vdW single point on a slab in our DFT code, with a search for lower electronic states, 2 runs (64 to 83 atoms): 73 to 249 s each on 16 vCPUs (Intel Xeon).", "RPBE single point on a slab in our DFT code, with a search for lower electronic states, 2 runs (64 to 83 atoms): 50 to 120 s each on 16 vCPUs (AMD EPYC, Intel Xeon).", "searches for saddles and their ends with a learned potential, and not DFT (83 atoms): 20 s on one shared H100.", "rev-vdW-DF2 force constants of an adsorbate by finite differences in our DFT code, 4 runs (83 atoms): 409 to 956 s each on 16 vCPUs (AMD EPYC, Intel Xeon)."]}